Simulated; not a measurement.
{"title": "Dissociative adsorption, on bare Ir(111): AlHMe₂ monomer dissociates at its bond to H", "sort": "dissociative adsorption", "process": "Steps of this sort occur in chemical vapour and atomic layer deposition. These molecules and this surface are one of many combinations that were calculated for comparison, and need not be a working process.", "equation": "AlHMe₂ → AlMe₂* + H*", "notation": "A star marks what is bound to the surface. Me is methyl. AlHMe₂ arrives as a monomer. Such compounds can form dimers or chains, and the energies leave out what it takes to part those.", "surface": "bare Ir(111)", "molecules": ["AlHMe₂, hydridodimethylaluminium (DMAH)"], "series": [{"series": "on several surfaces: AlHMe₂ monomer dissociates at its bond to H", "what_changes": "the surface", "here": "bare Ir(111)"}], "method": {"slab": "The slab was cut from the bulk crystal, with 4 atomic layers. The lowest 2 are held at the bulk's places. The cell has r²SCAN+rVV10's own lattice constants. For this record DFT relaxed all but the 32 held atoms of the slab's 64 (Ir₆₄), in a periodic cell of 10.84 by 10.84 Å at 120° (1.02 nm²) that is 25 Å high.", "dft": "Plane-wave PAW DFT in our DFT code, with a cutoff of 570 eV (around which the plane waves fade out), a 3×3 mesh of k-points shifted from Γ by 0.5 and 0.5 of a step, Gaussian smearing of 0.2 eV and a dipole correction. Each gas is one molecule in a box, at the same cutoff. Structures were converged on r²SCAN+rVV10's own forces, to 0.03 eV/Å unless a doubt says otherwise, by our optimiser, in which a learned potential only chooses the next point. Each energy is then a single point with a search for lower electronic states, magnetic ones included. The values in rev-vdW-DF2 and RPBE are such single points on r²SCAN+rVV10's structures, and not those methods' own minima or saddles. RPBE has no dispersion term, so can put a state that dispersion binds, as it does a large adsorbed molecule, far too high.", "search": "Paths were searched with the potential PET-MAD (PET-MAD-S 1.6, learned from r²SCAN without spin), with D3(BJ) added. From 2 choices of reacting atoms it relaxed 224 poses with the bonds half made, tried to climb from 36 of them to saddles, and drove the bonds from 20 other starts, and found 21 paths, repeats included. The choices were of these sorts: over one Ir atom; with the molecule's Al brought to an Ir atom bonded to nine Ir, and its H to an Ir atom bonded to nine Ir. A second learned potential made 168 further searches for saddles and relaxed 200 poses of the adsorbed gas. The path that is given began as the second potential's proposal. 5 of the lowest paths were then tried in DFT. The record gives one that runs downhill from the gas if there is one, and otherwise the lowest, preferring those without side reactions. Each saddle has a negative curvature in DFT, and was followed down on both sides. A lower path, or another reaction altogether, may exist. Any barrier between the gas and the path's start wasn't searched for in DFT.", "zero_point_terms": "They are harmonic, from the vibrations of 11 atoms at and around the reacting bonds, with all the others held. Each is for r²SCAN+rVV10's own states, and needn't suit a method whose value is between others.", "warnings": "The optimiser's points go through the program's interface for dynamics, which can warn of a trajectory's energy whenever the search jumps to an unrelated structure. A real change of electronic state at a given structure shows against its single point, and is then listed as a doubt."}, "known_errors": ["This sort of step missed our check against measurements. Against 10 barriers from the gas to the dissociation of H₂, CH₄ and NH₃ on elemental metals, derived from experiments, r²SCAN+rVV10 was off by 0.34 eV on average (55% of their mean size), and too low in 9. Of 24 differences over 0.3 eV between those cases, r²SCAN+rVV10 had the right sign in 24, and was off by 0.26 eV (35%) on average. Most of the references are for a rigid face, where ours relaxes. That of H₂ on Ru is on the way in from the gas, where ours is a later saddle. No precursor was checked.", "In 97 random steps of this kind, searched with one potential, a second search with twice the tries found a path more than 0.1 eV lower, or one with no barrier, in 16, where barriers averaged 0.9 eV. Three slower ones hadn't ended, and neither search can find a mechanism that wasn't among its routes.", "On our structures, mostly of non-metals, VASP's single points repeated 133 of r²SCAN+rVV10's barriers to 0.008 eV on average (1% of their mean size), and 159 reaction energies to 0.012 eV (1%). A finer k-mesh moved such values by under 0.01 eV on average (under 1%), and by 0.17 eV at most.", "Energies are electronic ones, extrapolated to no smearing, with no zero-point, thermal or entropy terms and no spin–orbit coupling. They hold for this slab and coverage, and the slab's size wasn't varied for this case."], "doubts": ["Some of these results are doubtful; see the notes after them."], "reacting_bonds": {"site_and_mechanism": "over one Ir atom", "bonds_to_break": ["Al65–H66"], "pairs_that_the_search_drew_together": ["Al65–Ir52", "H66–Ir52"]}, "outcome": "One saddle was found on the path.", "values": [{"quantity": "barrier, for a later part of the step", "definition": "The energy of the saddle less that of the path's start.", "eV": {"r²SCAN+rVV10": 0.09, "rev-vdW-DF2": 0.04, "RPBE": 0.04}, "agreement": "The slab's 2 methods with dispersion span 0.05 eV.", "zero_point_term_to_add_eV": {"r²SCAN+rVV10": -0.01}}, {"quantity": "saddle's energy from the gas, for a later part of the step", "definition": "The energy of the saddle less that of the reactants apart. It's negative where the saddle lies below the gas's level.", "eV": {"r²SCAN+rVV10": -3.7, "rev-vdW-DF2": -3.21, "RPBE": -2.2}, "agreement": "The slab's 2 methods with dispersion agree on the sign, and span 0.49 eV, or 13% of r²SCAN+rVV10's value. RPBE, without dispersion, has the same sign as r²SCAN+rVV10.", "zero_point_term_to_add_eV": {"r²SCAN+rVV10": 0.08}}, {"quantity": "reverse barrier, for a part of the step, with further reactions", "definition": "The energy of the saddle less that of the path's end. It isn't that of the equation as written, since other bonds have changed too (in the path's end, Ir49–C67, Ir63–Al65 and Ir64–Al65 formed, and Al65–C67 parted).", "eV": {"r²SCAN+rVV10": 0.2, "rev-vdW-DF2": 0.21, "RPBE": 0.2}, "agreement": "The slab's 2 methods with dispersion span 0.01 eV, or 5% of r²SCAN+rVV10's value.", "zero_point_term_to_add_eV": {"r²SCAN+rVV10": 0.0}}, {"quantity": "reaction energy, with further reactions", "definition": "The energy of the path's end less that of the reactants apart. It's negative where the step releases energy. The product is the minimum in which this path ends, and may not be the lowest. It isn't that of the equation as written, since other bonds have changed too (in the path's end, Ir49–C67, Ir63–Al65 and Ir64–Al65 formed, and Al65–C67 parted).", "eV": {"r²SCAN+rVV10": -3.9, "rev-vdW-DF2": -3.41, "RPBE": -2.4}, "agreement": "The slab's 2 methods with dispersion agree on the sign, and span 0.49 eV, or 13% of r²SCAN+rVV10's value. RPBE, without dispersion, has the same sign as r²SCAN+rVV10.", "zero_point_term_to_add_eV": {"r²SCAN+rVV10": 0.09}}, {"quantity": "reaction energy to the lowest product found", "definition": "The same equation's energy, to the lowest product of a separate search over sites and conformers, which a learned potential proposed and DFT relaxed. No path to that product was calculated. This case's series take this value. Its route or site, before it relaxed: with the molecule's Al brought to an Ir atom bonded to nine Ir, and its H to an Ir atom bonded to nine Ir. In it Al65 is bonded to C67, C71, Ir63, Ir51 and Ir52; H66 is bonded to Ir51, Ir55 and Ir50.", "eV": {"r²SCAN+rVV10": -3.62, "rev-vdW-DF2": -3.1, "RPBE": -2.07}, "agreement": "The slab's 2 methods with dispersion agree on the sign, and span 0.52 eV, or 14% of r²SCAN+rVV10's value. RPBE, without dispersion, has the same sign as r²SCAN+rVV10."}], "rate_constants": {"about": "log₁₀ of rates in s⁻¹ over one saddle at one site, by harmonic transition-state theory. Each takes its method's energies, and r²SCAN+rVV10's quantum vibrations of the atoms that the zero-point terms cover, with those under 50 cm⁻¹ raised to that. The spread is that of the methods with dispersion. It isn't the whole error, since tunnelling, other paths, anharmonic motion and the other atoms' entropy are left out. None is given where a barrier is too low for the theory, or from a molecule that the method binds by under 3kT. They haven't been checked against measurements, and aren't rates of growth or etching.", "tables": [{"of": "From the path's start over the saddle. The molecule can desorb instead, so this doesn't rank gases by how readily they react. That saddle is only a later part's, and an earlier one may lie higher.", "rates": [{"celsius": 100, "log10_per_second": {"r²SCAN+rVV10": 11.5, "rev-vdW-DF2": null, "RPBE": null}}, {"celsius": 200, "log10_per_second": {"r²SCAN+rVV10": 11.8, "rev-vdW-DF2": null, "RPBE": null}}, {"celsius": 300, "log10_per_second": {"r²SCAN+rVV10": 12.0, "rev-vdW-DF2": null, "RPBE": null}}, {"celsius": 400, "log10_per_second": {"r²SCAN+rVV10": 12.1, "rev-vdW-DF2": null, "RPBE": null}}]}]}, "notes": ["In the potential, 20 of the 21 paths that were found reached the product with no saddle."], "states": {"about": "All of these are r²SCAN+rVV10's, unless a key names another method. An atom's number is its place in the cell, and a bonded neighbour is any atom within about 1.3 times the sum of the covalent radii, which at a saddle can be a mere contact. Energies count from the surface before the step, with any arriving gas far away. An imaginary wavenumber is from DFT's curvature along a direction that the optimiser's model gave, so its size is a lower limit. Where a molecule has no bound empty level, its LUMO is a state of its box. A d band's centre is taken from 10 eV below the Fermi level to 5 eV above. The dipole is the whole cell's, and is positive where its positive end is on top.", "in_order": [{"state": "the surface before the step", "is": "a minimum", "bonded_neighbours_Å": {"Ir52": "9 Ir at 2.68 to 2.71"}, "bader_charges_e": {"Ir52": -0.07}, "work_function_eV": 5.63, "d_band_centres_from_the_fermi_level_eV": {"Ir52": -2.39}, "dipole_e_Å": 0.01}, {"state": "the arriving gas", "is": "a molecule of AlC₂H₇", "lengths_Å": {"Al65–H66": 1.59}, "bonded_neighbours_Å": {"Al65": "H66 1.59, C71 1.95, C67 1.95", "H66": "Al65 1.59"}, "bader_charges_e": {"Al65": 2.32, "H66": -0.77}, "homo_lumo_gap_eV": {"r²SCAN+rVV10": 5.52}}, {"state": "the path's start", "is": "a minimum", "energy_eV": -3.79, "lengths_Å": {"Al65–H66": 2.01, "Al65–Ir52": 2.5, "H66–Ir52": 1.61}, "bonded_neighbours_Å": {"Ir52": "H66 1.61, Al65 2.50, 9 Ir at 2.68 to 2.84", "Al65": "C71 1.94, C67 2.28, H66 2.01, Ir64 2.43, Ir52 2.50, Ir49 2.61", "H66": "Ir52 1.61, Al65 2.01"}, "bader_charges_e": {"Ir52": -0.31, "Al65": 2.31, "H66": -0.22, "sum over the atoms from the gas": 1.05}, "work_function_eV": 4.91, "dipole_e_Å": 0.42, "other_bonds_since_the_reactants": "Ir49–Al65, Ir49–C67 and Ir64–Al65 formed"}, {"state": "the saddle", "is": "a saddle", "energy_eV": -3.7, "lengths_Å": {"Al65–H66": 2.0, "Al65–Ir52": 2.45, "H66–Ir52": 1.61}, "imaginary_wavenumber_per_cm": 106, "bonded_neighbours_Å": {"Ir52": "H66 1.61, Al65 2.45, 9 Ir at 2.67 to 2.86", "Al65": "C71 1.93, H66 2.00, Ir64 2.39, Ir52 2.45, Ir63 3.05, Ir49 3.06", "H66": "Ir52 1.61, Al65 2.00"}, "bader_charges_e": {"Ir52": -0.38, "Al65": 2.25, "H66": -0.22, "sum over the atoms from the gas": 1.09}, "work_function_eV": 4.9, "dipole_e_Å": 0.42, "other_bonds_since_the_reactants": "Ir49–Al65, Ir49–C67, Ir63–Al65 and Ir64–Al65 formed, and Al65–C67 parted"}, {"state": "the path's end", "is": "a minimum", "energy_eV": -3.9, "lengths_Å": {"Al65–H66": 2.06, "Al65–Ir52": 2.54, "H66–Ir52": 1.61}, "bonded_neighbours_Å": {"Ir52": "H66 1.61, Al65 2.54, 9 Ir at 2.69 to 2.80", "Al65": "C71 1.94, Ir63 2.47, Ir64 2.49, Ir52 2.54", "H66": "Ir52 1.61"}, "bader_charges_e": {"Ir52": -0.27, "Al65": 2.23, "H66": -0.21, "sum over the atoms from the gas": 1.16}, "work_function_eV": 5.01, "dipole_e_Å": 0.36, "other_bonds_since_the_reactants": "Ir49–C67, Ir63–Al65 and Ir64–Al65 formed, and Al65–C67 parted"}]}, "structures": {"about": "Positions in Å of the reacting groups and the atoms that hold them, with the vacuum along +z. The slab is periodic in its plane, so two bonded atoms may be printed a cell apart. The minima and saddles are r²SCAN+rVV10's.", "the path's start": "Ir49 0.00 6.31 12.77; Ir52 1.42 3.89 12.70; Ir63 -0.01 1.54 12.57; Ir64 -1.42 3.89 12.59; Al65 -0.13 4.45 14.58; H66 1.75 3.80 14.28; C67 0.10 6.69 14.90; H68 0.95 6.26 15.45; H69 -0.83 6.52 15.46; H70 0.27 7.77 14.96; C71 -0.36 3.84 16.41; H72 -1.31 4.17 16.82; H73 -0.35 2.75 16.43; H74 0.44 4.19 17.07", "the saddle": "Ir49 0.00 6.29 12.75; Ir52 1.44 3.90 12.70; Ir63 0.00 1.55 12.59; Ir64 -1.42 3.90 12.59; Al65 -0.12 3.85 14.59; H66 1.85 3.94 14.26; C67 0.02 6.55 14.86; H68 0.88 6.08 15.33; H69 -0.91 6.21 15.33; H70 0.10 7.62 15.08; C71 -0.21 3.52 16.50; H72 -1.15 3.88 16.92; H73 -0.16 2.44 16.68; H74 0.62 3.99 17.03", "the path's end": "Ir49 -0.01 6.31 12.71; Ir52 1.40 3.93 12.71; Ir63 0.00 1.52 12.61; Ir64 -1.40 3.93 12.61; Al65 -0.11 3.05 14.55; H66 1.67 4.05 14.29; C67 -0.02 6.51 14.81; H68 0.95 6.20 15.21; H69 -0.81 5.89 15.23; H70 -0.20 7.54 15.10; C71 -0.24 3.06 16.48; H72 -1.21 3.46 16.79; H73 -0.15 2.05 16.88; H74 0.54 3.68 16.93"}, "notes_on_the_results": {"doubts": ["At the path's start Al65–H66 parted already. No saddle was located for that, and one may lie higher.", "By the path's end, Ir49–C67, Ir63–Al65 and Ir64–Al65 formed, and Al65–C67 parted too. The equation doesn't show that, and the energies include it.", "At the saddle none of the step's own bonds is clearly forming or breaking: each is either well beyond a bond's length or little changed by the unstable mode, in which Al65 moves most. So it's either a very loose saddle or that of another motion on the way, such as a group's turning. Values that rest on it are this path's, and a better path may lie lower."]}, "run_times": ["search for the step's paths with the learned potential PET-MAD and D3(BJ) (74 atoms): 1,202 s on 16 vCPUs (Intel Xeon).", "first guesses at the step's saddles with the learned potential PET-MAD and D3(BJ) (74 atoms): 413 s on 16 vCPUs (AMD EPYC).", "searches for saddles and their ends with a learned potential, and not DFT, 3 runs (74 atoms): 24 to 83 s each on one shared H100.", "turning groups about their bonds, with no energies: 3 s on 4 vCPUs (AMD EPYC).", "relaxations with a learned potential, and not DFT, 2 runs (74 atoms): 33 to 35 s each on one shared H100.", "checks of the proposed structures with the learned potential PET-MAD and D3(BJ), 2 runs (74 atoms): 25 to 135 s each on 8 vCPUs (AMD EPYC).", "r²SCAN+rVV10 relaxation in our DFT code, with the learned potential PET-MAD choosing the steps, 8 runs (64 to 74 atoms): 95 to 878 s each on 16 vCPUs (AMD EPYC, Intel Xeon).", "r²SCAN+rVV10 single point in our DFT code, with a search for lower electronic states, 11 runs (64 to 74 atoms): 545 to 2,486 s each on 16 vCPUs (AMD EPYC, Intel Xeon).", "r²SCAN+rVV10 relaxation of a molecule in our DFT code, with the learned potential PET-MAD choosing the steps (10 atoms): 58 s on 8 vCPUs (AMD EPYC).", "r²SCAN+rVV10 single point of a molecule in our DFT code, with a search for lower electronic states (10 atoms): 51 s on 8 vCPUs (AMD EPYC).", "r²SCAN+rVV10 search for saddles and their ends in our DFT code, with the learned potential PET-MAD choosing the steps (74 atoms): 9,364 s on 16 vCPUs (Intel Xeon).", "search for the lowest product with the learned potential PET-MAD and D3(BJ) (74 atoms): 300 s on 16 vCPUs (Intel Xeon).", "rev-vdW-DF2 single point in our DFT code, with a search for lower electronic states, 2 runs (64 to 74 atoms): 251 to 1,146 s each on 16 vCPUs (AMD EPYC, Intel Xeon).", "RPBE single point in our DFT code, with a search for lower electronic states, 2 runs (64 to 74 atoms): 260 to 672 s each on 16 vCPUs (AMD EPYC, Intel Xeon).", "rev-vdW-DF2 single point of a molecule in our DFT code, with a search for lower electronic states (10 atoms): 35 s on 8 vCPUs (Intel Xeon).", "RPBE single point of a molecule in our DFT code, with a search for lower electronic states (10 atoms): 18 s on 8 vCPUs (AMD EPYC).", "rev-vdW-DF2 single points on 3 structures in our DFT code, with a search for lower electronic states (74 atoms): 1,472 s on 16 vCPUs (Intel Xeon).", "RPBE single points on 3 structures in our DFT code, with a search for lower electronic states (74 atoms): 1,964 s on 16 vCPUs (Intel Xeon).", "r²SCAN+rVV10 force constants by finite differences in our DFT code, 4 runs (64 to 74 atoms): 198 to 4,700 s each on 16 vCPUs (AMD EPYC, Intel Xeon).", "r²SCAN+rVV10 force constants by finite differences in our DFT code (10 atoms): 386 s on 8 vCPUs (Intel Xeon)."]}